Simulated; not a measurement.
{"material": "ZrNBr on MoSi₂N₄", "family": "stacked monolayers of unlike semiconductors", "design": {"first": "MoSi2N4", "second": "ZrNBr"}, "what": "The band offsets of one monolayer on another. The barrier for an electron is the second sheet's conduction edge less the first's, and for a hole the first's valence edge less the second's. Where a sheet's two faces are of different elements, the one named last faces the other sheet. A polar sheet's free structure may be given either way up. No sheet's stability was tested. Structures are Cartesian, in Å.", "method": "Each free sheet is relaxed in r²SCAN+rVV10 within its structure type, after a rough relaxation in PBEsol. Its band edges against the vacuum are HSE06's, with r²SCAN's shift by spin–orbit coupling. A slightly strained common cell, relaxed in r²SCAN+rVV10, adds the dipole that joining makes. It stands for a twisted or incommensurate stack, on which the spacing and binding depend. The sheets' mixing of states and screening of each other are left out, as are excitons, and an alloy is one ordered cell. All is in VASP, without spin polarisation.", "check_against_measurements": {"summary": "No barrier for electrons was scored against a measurement in this family. Five between dichalcogenides of Mo, W or Pt were missed by 0.07 eV on average (Baranowski 2017, Li 2021, Catanzaro 2023, Zhao 2024, Zhang 2025). The one that was found for another sheet, from MoS₂ into BN, is converted from two measurements for holes that disagree (Xing 2020, Huberich 2026), and the calculation is 1.3 eV under their mean. The barrier for holes failed its check, mostly through doubtful measurements that it missed by up to 2.8 eV, as from WSe₂ into SnS₂ (Zribi 2019). It was 0.4 to 0.5 eV too small into BN from three dichalcogenides (Ulstrup 2019, Sushko 2020, Magorrian 2022), and 0.4 too large from MoSe₂ into PbI₂ (Xiao 2020). From WS₂ into GaS it is 0.97 eV, against 0.58 for stoichiometric GaS and 0.92 for a sulphur-poor film (Lu 2021). The least change below is a guess from those misses. No binding energy was checked.", "properties": {"barrier for electrons": {"bar": "unchecked", "least_change_taken_as_resolved": "0.6 eV"}}, "failed": {"barrier for holes": "an error in a change of 1.12 eV, against a bar of 0.35 and 1.07 for predicting no change, mostly through three doubtful measurements among nine"}}, "first": {"name": "MoSi2N4", "formula": "MoSi2N4", "structure_type": "seven planes, like MoSi₂N₄", "edges_against_the_facing_vacuum_eV": {"r2SCAN": {"valence": -5.444, "conduction": -3.516}, "HSE06": {"valence": -5.892, "conduction": -3.493}, "HSE06_with_spin_orbit_shift": {"valence": -5.893, "conduction": -3.497}}, "edges_in_this_cell's_zone": ["Γ", "K"], "gap_eV": 2.396, "least_direct_gap_eV": 2.538, "vacuum_rise_from_far_to_facing_side_eV": -0.0, "before_relaxing": {"symbols": ["N", "Si", "N", "Mo", "N", "Si", "N"], "cell": [[2.9484, 0.0, 0.0], [-1.4742, 2.553389, 0.0], [0.0, 0.0, 21.283563]], "positions": [[1.4742, 0.85113, 7.0], [0.0, 1.70226, 7.643982], [0.0, 1.70226, 9.463982], [0.0, 0.0, 10.641782], [0.0, 1.70226, 11.819581], [0.0, 1.70226, 13.639581], [1.4742, 0.85113, 14.283563]]}, "relaxed": {"symbols": ["N", "Si", "N", "Mo", "N", "Si", "N"], "cell": [[2.891217, 0.0, 0.0], [-1.445609, 2.503867, 0.0], [0.0, 0.0, 20.957404]], "positions": [[1.445609, 0.834622, 7.0], [0.0, 1.669245, 7.495911], [0.0, 1.669245, 9.231317], [0.0, -0.0, 10.478702], [0.0, 1.669245, 11.726088], [0.0, 1.669245, 13.461494], [1.445609, 0.834622, 13.957404]]}}, "second": {"name": "ZrNBr", "formula": "ZrNBr", "structure_type": "like β-ZrNCl", "edges_against_the_facing_vacuum_eV": {"r2SCAN": {"valence": -6.582, "conduction": -4.626}, "HSE06": {"valence": -6.989, "conduction": -4.391}, "HSE06_with_spin_orbit_shift": {"valence": -6.968, "conduction": -4.389}}, "edges_in_this_cell's_zone": ["0.15 Å⁻¹ from Γ", "K"], "gap_eV": 2.579, "least_direct_gap_eV": 3.064, "vacuum_rise_from_far_to_facing_side_eV": -0.0, "before_relaxing": {"symbols": ["Br", "Zr", "N", "N", "Zr", "Br"], "cell": [[3.62, 0.0, 0.0], [-1.81, 3.135012, 0.0], [0.0, 0.0, 20.678366]], "positions": [[1.81, 1.045004, 7.0], [0.0, 0.0, 9.039183], [-0.0, 2.090008, 9.489183], [0.0, 0.0, 11.189183], [-0.0, 2.090008, 11.639183], [1.81, 1.045004, 13.678366]]}, "relaxed": {"symbols": ["Br", "Zr", "N", "N", "Zr", "Br"], "cell": [[3.643729, 0.0, 0.0], [-1.821864, 3.155562, 0.0], [0.0, 0.0, 20.557215]], "positions": [[1.821864, 1.051854, 7.0], [0.0, -0.0, 8.977796], [0.0, 2.103708, 9.415787], [0.0, -0.0, 11.141428], [0.0, 2.103708, 11.579419], [1.821864, 1.051854, 13.557215]]}}, "alignment": "type II, with electrons in ZrNBr and holes in MoSi₂N₄, 1.53 eV apart", "barriers_from_first_into_second_eV": {"electron": -0.869, "hole": 1.053}, "stack": {"principal_strains": [[-0.0234, -0.0234], [0.0251, 0.0251]], "spacing_A": 3.381, "rigid_binding_meV_per_A2": 17.21, "rise_of_second_sheet_by_the_dipole_eV": 0.022, "before_relaxing": {"symbols": ["N", "Si", "N", "Mo", "N", "Si", "N", "N", "Si", "N", "Mo", "N", "Si", "N", "N", "Si", "N", "Mo", "N", "Si", "N", "N", "Si", "N", "Mo", "N", "Si", "N", "N", "Si", "N", "Mo", "N", "Si", "N", "N", "Si", "N", "Mo", "N", "Si", "N", "N", "Si", "N", "Mo", "N", "Si", "N", "Br", "Zr", "N", "N", "Zr", "Br", "Br", "Zr", "N", "N", "Zr", "Br", "Br", "Zr", "N", "N", "Zr", "Br", "Br", "Zr", "N", "N", "Zr", "Br"], "cell": [[7.470642, 0.0, 0.0], [-3.735321, 6.469766, 0.0], [0.0, 0.0, 30.682619]], "positions": [[3.735321, 2.15659, 7.0], [3.201703, 0.616168, 7.495911], [3.201703, 0.616168, 9.231317], [4.802555, 0.924252, 10.478702], [3.201703, 0.616168, 11.726088], [3.201703, 0.616168, 13.461494], [3.735321, 2.15659, 13.957404], [3.201704, 4.929347, 7.0], [2.668086, 3.388926, 7.495911], [2.668086, 3.388926, 9.231317], [4.268938, 3.697009, 10.478702], [2.668086, 3.388926, 11.726088], [2.668086, 3.388926, 13.461494], [3.201704, 4.929347, 13.957404], [1.067235, 3.080842, 7.0], [0.533617, 1.540421, 7.495911], [0.533617, 1.540421, 9.231317], [2.134469, 1.848505, 10.478702], [0.533617, 1.540421, 11.726088], [0.533617, 1.540421, 13.461494], [1.067235, 3.080842, 13.957404], [6.403407, 1.232337, 7.0], [2.134469, 6.161683, 7.495911], [2.134469, 6.161683, 9.231317], [0.0, 0.0, 10.478702], [2.134469, 6.161683, 11.726088], [2.134469, 6.161683, 13.461494], [6.403407, 1.232337, 13.957404], [0.533618, 5.853599, 7.0], [-0.0, 4.313178, 7.495911], [-0.0, 4.313178, 9.231317], [1.600852, 4.621262, 10.478702], [-0.0, 4.313178, 11.726088], [-0.0, 4.313178, 13.461494], [0.533618, 5.853599, 13.957404], [-1.600851, 4.005094, 7.0], [5.336172, 2.464673, 7.495911], [5.336172, 2.464673, 9.231317], [-0.533617, 2.772757, 10.478702], [5.336172, 2.464673, 11.726088], [5.336172, 2.464673, 13.461494], [-1.600851, 4.005094, 13.957404], [1.600852, 0.308085, 7.0], [-2.668087, 5.23743, 7.495911], [-2.668087, 5.23743, 9.231317], [-1.067234, 5.545514, 10.478702], [-2.668087, 5.23743, 11.726088], [-2.668087, 5.23743, 13.461494], [1.600852, 0.308085, 13.957404], [5.912981, 1.248295, 23.682619], [-1.55766, 3.404883, 21.704823], [0.31, 2.326589, 21.266832], [-1.55766, 3.404883, 19.541191], [0.31, 2.326589, 19.1032], [5.912981, 1.248295, 17.125404], [2.177661, 1.248295, 23.682619], [2.17766, 3.404883, 21.704823], [4.045321, 2.326589, 21.266832], [2.17766, 3.404883, 19.541191], [4.045321, 2.326589, 19.1032], [2.177661, 1.248295, 17.125404], [4.045321, 4.483178, 23.682619], [0.31, 0.17, 21.704823], [-1.55766, 5.561472, 21.266832], [0.31, 0.17, 19.541191], [-1.55766, 5.561472, 19.1032], [4.045321, 4.483178, 17.125404], [0.31, 4.483178, 23.682619], [4.045321, 0.17, 21.704823], [2.177661, 5.561472, 21.266832], [4.045321, 0.17, 19.541191], [2.177661, 5.561472, 19.1032], [0.31, 4.483178, 17.125404]]}, "relaxed": {"symbols": ["N", "Si", "N", "Mo", "N", "Si", "N", "N", "Si", "N", "Mo", "N", "Si", "N", "N", "Si", "N", "Mo", "N", "Si", "N", "N", "Si", "N", "Mo", "N", "Si", "N", "N", "Si", "N", "Mo", "N", "Si", "N", "N", "Si", "N", "Mo", "N", "Si", "N", "N", "Si", "N", "Mo", "N", "Si", "N", "Br", "Zr", "N", "N", "Zr", "Br", "Br", "Zr", "N", "N", "Zr", "Br", "Br", "Zr", "N", "N", "Zr", "Br", "Br", "Zr", "N", "N", "Zr", "Br"], "cell": [[7.470642, 0.0, 0.0], [-3.735321, 6.469766, 0.0], [0.0, 0.0, 30.864502]], "positions": [[3.735102, 2.156694, 7.001432], [3.201822, 0.616114, 7.525356], [3.201753, 0.615921, 9.256774], [4.802346, 0.924726, 10.524225], [3.20187, 0.617139, 11.793427], [3.201521, 0.616674, 13.525091], [3.735684, 2.157256, 14.052247], [3.201601, 4.929335, 7.000693], [2.667655, 3.388875, 7.525161], [2.667622, 3.38911, 9.256578], [4.268544, 3.697243, 10.524332], [2.667967, 3.388286, 11.793246], [2.667565, 3.388846, 13.524867], [3.200051, 4.93031, 14.04496], [1.066945, 3.080941, 7.0], [0.533064, 1.540635, 7.52506], [0.53359, 1.540755, 9.256259], [2.13462, 1.848614, 10.524073], [0.534677, 1.541004, 11.79112], [0.534285, 1.540264, 13.521733], [1.067171, 3.079784, 14.050543], [6.403064, 1.232518, 7.000711], [2.134412, 6.161426, 7.525095], [2.134093, 6.161803, 9.256307], [1.3e-05, 9.3e-05, 10.52387], [2.133579, 6.16168, 11.790537], [2.133876, 6.162082, 13.52081], [6.404116, 1.232367, 14.040216], [0.533508, 5.85362, 7.000076], [-0.000178, 4.313299, 7.525259], [-0.000255, 4.313364, 9.256503], [1.600619, 4.62116, 10.524599], [-0.000127, 4.313264, 11.793829], [2e-06, 4.313485, 13.526685], [0.534098, 5.855099, 14.049424], [-1.601005, 4.005334, 7.000072], [5.336004, 2.465124, 7.525274], [5.33618, 2.465219, 9.256699], [-0.533784, 2.773018, 10.524731], [5.335196, 2.465714, 11.79273], [5.336185, 2.465632, 13.52389], [-1.601402, 4.0053, 14.052133], [1.600801, 0.308304, 7.000713], [-2.667974, 5.237851, 7.52518], [-2.668013, 5.237437, 9.256453], [-1.067299, 5.545732, 10.525192], [-2.668039, 5.236814, 11.79256], [-2.668746, 5.23695, 13.523839], [1.600009, 0.307473, 14.046603], [5.913143, 1.247497, 23.864445], [-1.556854, 3.404432, 21.916141], [0.310526, 2.325916, 21.498978], [-1.556605, 3.405411, 19.79564], [0.311008, 2.326692, 19.377852], [5.908484, 1.247964, 17.432298], [2.177813, 1.247447, 23.864384], [2.178468, 3.404378, 21.91588], [4.045568, 2.326001, 21.498838], [2.177872, 3.405845, 19.794904], [4.046337, 2.326248, 19.377798], [2.179172, 1.250604, 17.427343], [4.045362, 4.4824, 23.864397], [0.310927, 0.16945, 21.915969], [-1.557751, 5.560954, 21.499064], [0.310589, 0.170242, 19.794362], [-1.556902, 5.560873, 19.377393], [4.047736, 4.481468, 17.428364], [0.310159, 4.482349, 23.864502], [4.045776, 0.169413, 21.916097], [2.178071, 5.561253, 21.499027], [4.04509, 0.169432, 19.79533], [2.178507, 5.561715, 19.378075], [0.308703, 4.481003, 17.426599]]}}, "run_times": ["r²SCAN+rVV10 relaxation of a free sheet in VASP, on 11×11 k-points (7 atoms): 274 s on 16 vCPUs (AMD EPYC).", "r²SCAN and HSE06 bands of a free sheet in VASP, on 18×18 k-points, 2 runs (6 to 7 atoms): 652 to 741 s each on 16 vCPUs (AMD EPYC, Intel Xeon).", "r²SCAN bands of a free sheet with spin–orbit coupling in VASP, on 36×36 k-points, 2 runs (6 to 7 atoms): 809 to 865 s each on 16 vCPUs (AMD EPYC).", "r²SCAN+rVV10 relaxation of a free sheet in VASP, on 9×9 k-points (6 atoms): 498 s on 16 vCPUs (Intel Xeon).", "r²SCAN+rVV10 search for the stack's spacing in VASP, on 3×3 k-points (73 atoms): 2,318 s on 16 vCPUs (AMD EPYC).", "r²SCAN+rVV10 relaxation of the stack in VASP, on 3×3 k-points (73 atoms): 2,293 s on 16 vCPUs (AMD EPYC).", "r²SCAN+rVV10 energy and dipole of the stack in VASP, on 3×3 k-points (73 atoms): 794 s on 16 vCPUs (AMD EPYC).", "r²SCAN+rVV10 energy and dipole of the stack's lower sheet in VASP, on 3×3 k-points (49 atoms): 504 s on 16 vCPUs (AMD EPYC).", "r²SCAN+rVV10 energy and dipole of the stack's upper sheet in VASP, on 3×3 k-points (24 atoms): 208 s on 16 vCPUs (AMD EPYC)."]}